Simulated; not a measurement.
{"formula": "La3TaO7", "space_group": "Cmcm", "property": "a calculation that gave no result", "of": {"calculation": "a search for hops corrected by DFT", "settings": {"ion": "O", "by": "vacancy", "directions": 1}}, "method": {"name": "a search for hops corrected by DFT, for the crystal as relaxed in r²SCAN", "program": "UPET 0.3.1, and the DFT code"}, "notes": ["The remaining notes are on the crystal's structure and ground state.", "In a wide-gap oxide of Ti, V, Nb, Ta, Mo or W, the gap in r²SCAN is typically 0 to 15% below the measured edge of absorption, by our tests."], "caution": "Some of these results are doubtful; see the notes after them.", "structure": {"cell": {"a": 11.198, "b": 7.58, "c": 7.778}, "sites": [["La", "4a", 0, 0, 0], ["La", "8g", 0.227, 0.2982, 0.25], ["Ta", "4b", 0, 0.5, 0], ["O", "4c", 0, 0.4375, 0.25], ["O", "8g", 0.1301, 0.0246, 0.25], ["O", "16h", 0.1242, 0.315, 0.533]], "relaxed_in": "r²SCAN", "starting_structure": "a calculated one from the Materials Project"}, "ground_state": {"method": "r²SCAN", "program": "dft", "energy_above_hull_meV_per_atom": 0, "magnetic_order": "none"}, "notes_on_the_results": {"notes": ["No barrier is given for O by vacancies, since one candidate hop's saddle wasn't reached or wasn't sought, and the learned potential's rough energy halfway along it leaves open that this hop gives a lower path. The search ran in the learned potential PET-OMat, in a supercell of 88 atoms that repeats every 10.9 Å, with the crystal's lattice held. The vacancy is made by removing O²⁻, against a uniform background charge. In PET-OMat the perfect supercell is slightly unstable: relaxed from small random shifts, its atoms end up to 0.17 Å from their sites, and its energy falls by 0.8 meV per atom, or 0.07 eV in all. The hops are those of the distorted supercell, with one of each kind standing for the rest. As the potential relaxes it in this supercell, without DFT, the vacancy is split, with one O between two empty sites, O3 and O3, that lie 2.85 Å apart (that O has 1 Ta at 1.94 Å and 3 La at 2.59 to 2.80 Å). It is 0.29 eV higher at O2 and 1.09 eV higher at O1. A plain vacancy at O3 isn't stable. In r²SCAN, the split form on O3/O3 is the lowest, and O2 is 0.53 eV higher and O1 is 1.36 eV higher. Energies are counted from the vacancy's lowest form, and the potential's values, in the same supercell, are in brackets. Those, and the lengths of the hops, come from structures that the potential relaxed and DFT didn't. The vacancy's hops calculated in r²SCAN are one from the split form on O3/O3 to the split form on O3/O3, of 0.84 Å in the bc plane, with its saddle at 0.01 eV (0.05); one from the split form on O3/O3 to the split form on O3/O3, in which 3 atoms move together, by 2.78, 1.85 and 1.14 Å, at 0.54 eV (0.55); one from the split form on O3/O3 to O2, in which 2 atoms move together, by 3.11 and 1.14 Å, at 0.81 eV (0.72); one from the split form on O3/O3 to O2, in which 2 atoms move together, by 3.11 and 1.85 Å, at 0.82 eV (0.71); one from the split form on O3/O3 to O2, in which 2 atoms move together, by 3.45 and 1.85 Å, at 1.18 eV (1.00); one from the split form on O3/O3 to O2, in which 2 atoms move together, by 3.45 and 1.14 Å, at 1.18 eV (1.02). The potential's own energies, on structures that it relaxed and DFT didn't, give 0.71 eV in this supercell. Taken as they stand, DFT's give a path along c at 0.81 eV. That figure fails a check, so it may be far off, and doesn't count as a value. Within one search, any second potential only recalculates the energies, with no atom moved, and its figures aren't given here.", "In hindsight, the atoms don't move in step in the hop whose moves are 3.45 and 1.85 Å, though they're said to move together. At the top of its path, at least one of them has under a third of the fastest one's pace, for the length of its move."]}, "run_times": {"this_calculation": ["The learned potential PET-MAD, relaxations and nudged elastic bands for a vacancy's hops (87 atoms, at least 19 paths, minima and saddles relaxed again with 263 atoms): 61 min on 16 vCPUs (Intel Xeon).", "The learned potential PET-OMat, relaxations and nudged elastic bands for a vacancy's hops (87 atoms, at least 19 paths, minima and saddles relaxed again with 263 atoms): 55 min on 16 vCPUs (AMD EPYC).", "The learned potential PET-OMat, finite-difference Hessian to precondition DFT's steps, 9 runs (87 atoms): 44 to 88 s each on 4 vCPUs, summing to 11 min.", "r²SCAN single point, 25 runs (87 atoms, 1 k-point, charged cell): 20 to 58 s each on 4 vCPUs, summing to 13 min.", "Together these used 33 vCPU-hours."]}}